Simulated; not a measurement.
{"formula": "Rb2AgBiF6", "space_group": "P2_1/c", "property": "Bader charges", "method": {"name": "r²SCAN, with Bader's analysis of the density", "program": "our DFT code", "known_error": "In our tests on over 100 crystals, our DFT code's and VASP's mean charges of an element differed by 0.01 e in the median, and by about 0.3 e at most, in perchlorates, where our DFT code's match a calculation with all the electrons."}, "notes": ["A Bader charge is not an oxidation state: in a salt it's usually smaller, and in an alloy it also counts how the atoms share the space.", "Our own script averages the atoms' charges, and gives any maximum of the density on a bond between two like atoms of a non-metal or metalloid to those atoms.", "The values leave out spin–orbit coupling.", "The remaining notes are on the crystal's structure and ground state.", "r²SCAN puts Cu's and Ag's filled d levels too high, so such a compound's gap is typically 1 to 2 eV too narrow, and can close.", "With spin–orbit coupling a gap in r²SCAN is usually too narrow, so it needn't be nearer the real one than the gap without."], "values": {"mean_charges_e": {"Rb": 0.91, "Ag": 0.79, "Bi": 2.19, "F": -0.8}, "mean_basin_volumes_Å3": {"Rb": 26.5, "Ag": 20.0, "Bi": 17.3, "F": 17.1}}, "structure": {"cell": {"a": 6.435, "b": 6.572, "c": 11.108, "beta": 124.84}, "sites": [["Rb", "4e", 0.2376, 0.0422, 0.7489], ["Ag", "2a", 0, 0, 0], ["Bi", "2d", 0.5, 0, 0.5], ["F", "4e", 0.1809, 0.1995, 0.4619], ["F", "4e", 0.258, 0.7223, 0.4558], ["F", "4e", 0.3376, 0.0275, 0.2587]], "relaxed_in": "r²SCAN", "starting_structure": "a calculated one from the Open Quantum Materials Database"}, "ground_state": {"method": "r²SCAN", "program": "our DFT code", "energy_above_hull_meV_per_atom": 37, "magnetic_order": "none"}, "run_times": {"this_property": ["Our DFT code, r²SCAN single point with Bader charges (20 atoms, 96 k-points): 15 s on 16 vCPUs (Intel Xeon)."]}}